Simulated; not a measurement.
{"formula": "Sm3Zn11", "space_group": "Immm", "property": "Bader charges", "method": {"name": "r²SCAN, with Bader's analysis of the density", "program": "our DFT code", "known_error": "In our tests on ten compounds of lanthanides with 4f in the core, our DFT code's charge on the lanthanide was 0.03 to 0.08 e higher than VASP's, and no other element's differed by more."}, "notes": ["Sites are numbered by element in the order of the structure's list, and are given only where an element's atoms differ by 0.05 e or more.", "A Bader charge is not an oxidation state: in a salt it's usually smaller, and in an alloy it also counts how the atoms share the space.", "Our own script averages the atoms' charges, and gives any maximum of the density on a bond between two like atoms of a non-metal or metalloid to those atoms.", "Electrons between the atoms, as in an electride, count as an atom's unless the density has a maximum there.", "The remaining notes are on the crystal's structure and ground state.", "Sm is calculated as trivalent, with its 4f electrons held in the core, so their moment and levels are left out. Its PAW file is pslibrary's, regenerated with an added f projector that was set by agreement with VASP."], "structure": {"cell": {"a": 4.393, "b": 8.758, "c": 13.071}, "sites": [["Sm", "2a", 0, 0, 0], ["Sm", "4i", 0, 0, 0.2946], ["Zn", "2d", 0.5, 0, 0.5], ["Zn", "4h", 0, 0.1826, 0.5], ["Zn", "8l", 0, 0.2824, 0.1398], ["Zn", "8l", 0, 0.3592, 0.3438]], "relaxed_in": "r²SCAN", "starting_structure": "a calculated one from the Materials Project"}, "values": {"mean_charges_e": {"Sm": 1.44, "Zn": -0.39}, "charges_of_unlike_sites_e": {"Sm1": 1.48, "Sm2": 1.42, "Zn1": -0.25, "Zn2": -0.2, "Zn3": -0.42, "Zn4": -0.5}, "mean_basin_volumes_Å3": {"Sm": 19.1, "Zn": 17.6}}, "ground_state": {"method": "r²SCAN", "program": "our DFT code", "energy_above_hull_meV_per_atom": 1, "magnetic_order_without_4f_moments": "none"}, "run_times": {"this_property": ["Our DFT code, r²SCAN single point with Bader charges (14 atoms, 400 k-points): 19 s on 16 vCPUs (AMD EPYC)."]}}